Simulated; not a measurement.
{"formula": "RbLa(SO4)2", "space_group": "P2/c", "property": "band gap", "method": {"name": "HSE06, without phonons or spin–orbit coupling, but for the values that name the coupling", "program": "dft"}, "notes": ["Coordinates of k are in the reciprocal axes of the conventional cell."], "caution": "The crystal's structure or ground state is in some doubt; see the notes after the results.", "values": {"band_gap_eV": 7.57, "gap_type": "indirect, but nearly direct", "valence_top_at": "Γ", "conduction_bottom_at": "zone-boundary point k = (0, 0, 0.5)", "least_direct_gap_eV": 7.58, "least_direct_gap_at": "Γ", "band_gap_with_spin_orbit_eV": 7.5}, "structure": {"cell": {"a": 8.917, "b": 5.368, "c": 8.029, "beta": 94.78}, "sites": [["Rb", "2e", 0, 0.2012, 0.25], ["La", "2f", 0.5, 0.1258, 0.25], ["S", "4g", 0.2738, 0.3039, 0.8431], ["O", "4g", 0.1364, 0.294, 0.9265], ["O", "4g", 0.2679, 0.1395, 0.6938], ["O", "4g", 0.3092, 0.4371, 0.2955], ["O", "4g", 0.4083, 0.2066, 0.9526]], "relaxed_in": "r²SCAN", "starting_structure": "a guess, made by putting other elements into another crystal's structure, and relaxing or resizing it with learned potentials"}, "ground_state": {"method": "r²SCAN", "program": "dft", "energy_above_hull_meV_per_atom": 19, "band_gap_eV": 5.44, "magnetic_order": "none"}, "notes_on_the_results": {"notes": ["The gap with spin–orbit coupling is HSE06's, less the 0.07 eV that the coupling takes from the gap in r²SCAN on this structure.", "The remaining notes are on the crystal's structure and ground state.", "The crystal lies 19 meV per atom above another structure of this formula, one built by analogy with a form of RbEuS₂O₈, in space group C2/c."], "on_the_method": {"known_error": "In our tests on 19 crystals other than halides to which it gave over 6 eV, HSE06 missed the measured gap, mostly an edge of absorption, by 0.65 eV on average, and was usually too narrow."}}, "run_times": {"this_property": ["HSE06 single point with band energies, 2 runs (24 atoms, 18 k-points): 18 s (bands at 1 k-point) and 47 s (bands at 8 k-points) on 16 vCPUs (Intel Xeon).", "r²SCAN+SOC single point with band energies (24 atoms, 24 k-points, with a search for the band edges over many further k-points): 23 s on 16 vCPUs (AMD EPYC).", "Together these used 23 vCPU-minutes.", "Of these, the runs added for a study of the band edges with spin–orbit coupling (methods run: r²SCAN+SOC) used 6.1 vCPU-minutes.", "A calculation may also rest on runs that weren't added for it."]}}